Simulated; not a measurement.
{"formula": "CdH10C8O12", "space_group": "P-1", "property": "spin–orbit splittings at the band edges", "method": {"name": "r²SCAN with spin–orbit coupling", "program": "dft", "known_error": "In our tests on 11 semiconductors with no atom heavier than tellurium, r²SCAN's split-off energies were typically 5% under the measured ones (in Carrier and Wei, arXiv:cond-mat/0403409), while its gaps are usually too narrow, and its spin splittings have had only one test against measurement (Sakano et al., arXiv:1205.3005)."}, "notes": ["The bands, and so the gap, were made self-consistent with spin–orbit coupling, with no atom moved.", "The crystal has an inversion, which with time reversal keeps every level twofold, so no band's spins are split.", "Coordinates of k are in the reciprocal axes of the conventional cell.", "The remaining notes are on the crystal's structure and ground state.", "The gap in r²SCAN+rVV10 is typically 20 to 30% too narrow, by our tests."], "values": {"r²SCAN_gap_without_the_coupling_eV": 3.05, "r²SCAN_gap_with_the_coupling_eV": 3.05, "valence_top_at": "zone-boundary point k = (0, 0, 0.5)", "conduction_bottom_at": "near k = (0.5, 0.08, 0.58)", "valence_spin_splitting_meV": 0, "valence_spin_splitting_coefficient_α_eV_Å": 0, "conduction_spin_splitting_meV": 0, "conduction_spin_splitting_coefficient_α_eV_Å": 0}, "structure": {"cell": {"a": 5.068, "b": 7.421, "c": 8.93, "alpha": 65.31, "beta": 77.41, "gamma": 75.08}, "sites": [["Cd", "1a", 0, 0, 0], ["H", "1b", 0, 0, 0.5], ["H", "1g", 0, 0.5, 0.5], ["H", "2i", 0.0888, 0.3935, 0.8634], ["H", "2i", 0.1863, 0.3035, 0.0394], ["H", "2i", 0.2453, 0.8157, 0.2889], ["H", "2i", 0.4709, 0.7629, 0.1517], ["C", "2i", 0.3211, 0.3138, 0.2885], ["C", "2i", 0.3662, 0.3311, 0.4389], ["C", "2i", 0.3688, 0.8002, 0.5623], ["C", "2i", 0.4095, 0.8242, 0.709], ["O", "2i", 0.1342, 0.3759, 0.1996], ["O", "2i", 0.1994, 0.2734, 0.9392], ["O", "2i", 0.1818, 0.8765, 0.4659], ["O", "2i", 0.228, 0.4145, 0.5365], ["O", "2i", 0.2723, 0.7822, 0.191], ["O", "2i", 0.2849, 0.9287, 0.7892]], "relaxed_in": "r²SCAN+rVV10", "starting_structure": "a measured one from the Crystallography Open Database"}, "ground_state": {"method": "r²SCAN+rVV10", "program": "dft", "energy_above_hull_meV_per_atom": 201, "magnetic_order": "none"}, "notes_on_the_results": {"notes": ["Without the coupling, neither edge is a threefold level that lies clear of the other bands, so no split-off energy is given.", "The remaining notes are on the crystal's structure and ground state.", "Its volume ends 6% smaller than in the measured structure from which it began. The calculation leaves out thermal and zero-point expansion."]}, "run_times": {"this_property": ["r²SCAN single point, 2 runs (31 atoms): 8 s (36 k-points) and 19 s (150 k-points) on 16 vCPUs.", "r²SCAN single point with band energies, 2 runs (31 atoms, 36 k-points): 11 s (bands at 44 k-points) and 16 s (bands at 101 k-points) on 16 vCPUs (AMD EPYC).", "r²SCAN+SOC single point with band energies (31 atoms, 36 k-points, with a search for the band edges over many further k-points): 34 s on 16 vCPUs (AMD EPYC).", "Together these used 23 vCPU-minutes."]}}